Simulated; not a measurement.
{"step": "hfac* + CH3CH2OH* → Hhfac* + CH3CH2O*", "abbreviations": {"Hhfac": "hexafluoroacetylacetone (enol), C5H2O2F6", "hfac": "hexafluoroacetylacetonate, C5HO2F6"}, "face": "Rh(111)", "about": "Part of a network of reactions for the thermal atomic layer deposition of Rh on itself. The slab was cut from the crystal at rev-vdW-DF2's lattice (a = 3.811 Å), and is 6.6 Å thick, with its lowest 50% of atoms held. In rev-vdW-DF2's tests of this slab with Cl, CO and an adatom, a finer k-mesh than the energies' moved an energy of adsorption by up to 0.01 eV (0.6%), a wider cell (where the site was the same) by 0.04 eV (2.1%), and more held layers by 0.06 eV (3.0%), where the percentages are of those energies' mean size. The clean slab has no moment in rev-vdW-DF2, but r²SCAN+rVV10 has a magnetic state that is 3 meV an atom lower, which isn't used.", "method": "Plane-wave PAW DFT in our DFT code. rev-vdW-DF2 made the structures and vibrations, from starts that learned potentials proposed, and r²SCAN+rVV10, optB88-vdW and RPBE are single points on those structures. optB88-vdW is close kin to rev-vdW-DF2, so their agreement shows little, and RPBE has no dispersion, so it binds large fragments too weakly. A star marks what is adsorbed. Each fragment is alone in its cell on a clean face, where a film that grows is crowded and rough. Energies are electronic, with no zero-point energy unless they say so. The slab is Rh100, with its lowest 50 atoms held, in a cell of 1.57 nm² by 25 Å, with a dipole correction. Its k-mesh is 2×2 shifted for structures and 3×3 for energies, which are extrapolated from a Gaussian smearing of 0.2 eV. Each energy had a search for lower electronic states. rev-vdW-DF2's also tested for a magnet, and the other methods have spin only where it found one. Wavenumbers are with the slab held still, so by the reduced mass the stretch of a bond to one of its atoms is too low, by up to about half where that atom is much the lighter. Reactants and products are each at their lowest found, and apart, from runs that aren't among those timed here. Atoms count as bonded within 1.22 times the sum of their covalent radii plus 0.1 Å, and hollows of different stacking aren't told apart.", "search": "The learned potential PET-MAD began 18 scans and 40 guesses with the bonds half made, and refined the lowest, which it also tried at 24 other places. Another learned potential climbed from 32 copies of the lowest tops. DFT tried 3 of the lowest paths, and a lower one may exist. Moves between sites and conformers are taken to be faster than the step. One calculator jumped between all these structures, which is the likely cause of any warning on its trajectory's energy.", "known_errors": ["Against 15 barriers of small molecules on Ru, Rh, Ir and NiAl, derived from measurements (three are those of functionals that match molecular beams, one of them RPBE), the mean absolute error was 0.41 eV (46% of the mean size) in rev-vdW-DF2, 0.50 (55%) in r²SCAN+rVV10, 0.35 (39%) in optB88-vdW and 0.16 (18%) in RPBE. On average rev-vdW-DF2 put the 7 from the gas 0.56 eV (77%) too low, the 5 splittings on the surface 0.29 eV (31%) too low and the 3 recombinations 0.28 eV (22%) too high. In rev-vdW-DF2, 29 differences between them of over 0.2 eV (0.87 on average) were 58% off, and 86% had the right sign. So rev-vdW-DF2 missed our pass mark (0.2 eV and 25%, with differences under 50% off and 85% right in sign). RPBE met it. Trends between faces are barely tested. No measured case had a halogen, a precursor or a large ligand, or was on Mo or a silicide.", "A random 162 steps were searched again on PET-MAD alone, about three times as hard and from another seed. In rev-vdW-DF2 its top was over 0.1 eV lower (about 14% of a typical barrier) in 24, and that much higher in 11. Only 10 of the lower ones were converged saddles that lead to the products, and those were at most 0.5 eV lower.", "As a test of the program alone, VASP made r²SCAN+rVV10 single points on the same structures for 1099 steps of smaller fragments without spin. Its barriers differed from our DFT code's by a mean 0.004 eV (0.6% of their mean size), and by at most 0.03."], "outcome": "The top is a saddle that was converged on DFT's forces, with a negative curvature along its mode. DFT relaxations from its two sides gave the structures before and after it. Those could stop at 0.05 eV/Å, so either may be a shelf and no true minimum.", "top_above_the_reactants_eV": {"rev-vdW-DF2": 0.08, "r²SCAN+rVV10": 0.09, "optB88-vdW": 0.09, "RPBE": 0.28, "range": "0.20 eV, 148% of their mean size (0.01 eV without RPBE)"}, "reaction_energy_eV": {"rev-vdW-DF2": -0.17, "r²SCAN+rVV10": -0.2, "optB88-vdW": -0.14, "RPBE": -0.01, "range": "0.19 eV, 146% of their mean size (0.06 eV without RPBE)", "signs": "too near zero to tell"}, "rates": {"about": "By transition-state theory, at kT/h over the highest in free energy of the top and the two sides, with no tunnelling, diffusion or count of equivalent paths. Where two fragments meet, a constant is per site, and is to be multiplied by both coverages. The adsorbate's atoms vibrate harmonically on a rigid slab, with imaginary modes and those under 50 cm⁻¹ raised to that, which understates the entropy of what is loosely bound.", "°C": [200, 300, 400], "forward": {"rev-vdW-DF2_zero_point_change_to_the_top_eV": -0.05, "rev-vdW-DF2_prefactor_over_the_top_at_300_°C_per_s": "2.3e+11", "log10_rate_constant_per_s": {"rev-vdW-DF2": [11.0, 11.1, 11.1], "r²SCAN+rVV10": [11.0, 11.0, 11.0], "optB88-vdW": [10.9, 11.0, 11.0], "RPBE": [8.9, 9.3, 9.6], "range": [2.1, 1.8, 1.5], "range_without_RPBE": [0.1, 0.1, 0.1]}}, "backward": {"rev-vdW-DF2_zero_point_change_to_the_top_eV": -0.07, "rev-vdW-DF2_prefactor_over_the_top_at_300_°C_per_s": "1.3e+12", "log10_rate_constant_per_s": {"rev-vdW-DF2": [10.2, 10.5, 10.8], "r²SCAN+rVV10": [9.7, 10.2, 10.5], "optB88-vdW": [10.4, 10.7, 11.0], "RPBE": [9.7, 10.2, 10.5], "range": [0.7, 0.5, 0.5], "range_without_RPBE": [0.7, 0.5, 0.5]}}}, "in_rev-vdW-DF2": {"apart": {"hfac*": "O to 1 Rh; C to 1 Rh (×3); O to 2 Rh", "CH3CH2OH*": "O to 1 Rh", "CH3CH2O*": "O to 3 Rh", "Hhfac*": "O to 1 Rh; C to 1 Rh (×3)"}, "along_the_path": {"before": {"eV_against_the_top_on_the_structures_mesh": -0.5, "parting_O22–H23_Å": 1.0, "forming_O1–H23_Å": 1.68, "bonded": "O to 1 Rh (×3); C to 1 Rh (×3)"}, "top": {"eV_against_the_top_on_the_structures_mesh": 0.0, "parting_O22–H23_Å": 1.92, "forming_O1–H23_Å": 1.01, "bonded": "O to 1 Rh (×3); C to 1 Rh (×3)"}, "after": {"eV_against_the_top_on_the_structures_mesh": 0.0, "parting_O22–H23_Å": 2.23, "forming_O1–H23_Å": 1.01, "bonded": "O to 1 Rh (×3); C to 1 Rh (×3); H to 1 Rh"}}, "at_the_top": {"bonds_to_the_slab_Å": {"O1–Rh(s)": [2.3], "C2–Rh(s)": [2.12], "C3–Rh(s)": [2.17], "C5–Rh(s)": [2.14], "O6–Rh(s)": [2.06], "O22–Rh(s)": [2.0]}, "own_bonds_Å": {"O1–C2": 1.41, "C2–C3": 1.44, "C3–C5": 1.48, "C5–O6": 1.36, "C5–C7": 1.53, "C7–F8": 1.35, "C7–F9": 1.35, "C7–F10": 1.36, "C2–C11": 1.53, "C11–F12": 1.35, "C11–F13": 1.36, "C11–F14": 1.35, "C15–C19": 1.52, "C19–H21": 1.16, "C19–O22": 1.39}, "bader_charge_e": -1.06, "bader_charges_e": {"O1": -1.05, "C2": 0.44, "C3": -0.07, "C5": 0.55, "O6": -0.99, "C7": 1.73, "F8": -0.64, "F9": -0.64, "F10": -0.62, "C11": 1.75, "F12": -0.64, "F13": -0.63, "F14": -0.61, "C15": 0.03, "C19": 0.55, "O22": -0.97}, "work_function_eV": {"clean": 5.42, "with_it": 5.35}, "d_band_centre_of_the_bonded_atoms_when_clean_eV": -1.77, "largest_move_of_a_slab_atom_Å": 0.21, "wavenumbers_cm-1": "30i 53 55 59 61 69 73 80 98 136 160 177 191 200 207 217 239 256 289 294 300 322 376 414 439 461 483 509 542 548 558 598 646 684 707 755 791 811 823 883 888 928 985 995 1046 1051 1056 1073 1094 1098 1105 1168 1190 1226 1233 1241 1274 1325 1342 1397 1424 1438 2250 2772 2951 3022 3034 3055 3098", "structure_Å": "O1 0.00 0.00 2.23; C2 -0.34 -1.36 2.20; C3 -1.66 -1.93 2.16; H4 -1.75 -2.93 2.59; C5 -2.93 -1.17 2.05; O6 -2.79 0.17 1.93; C7 -3.95 -1.53 3.14; F8 -4.16 -2.87 3.23; F9 -5.15 -0.94 2.94; F10 -3.50 -1.11 4.36; C11 0.67 -2.10 3.07; F12 0.54 -3.44 3.00; F13 1.96 -1.79 2.75; F14 0.50 -1.75 4.37; C15 -2.36 2.69 4.05; H16 -2.49 1.60 4.13; H17 -3.26 3.18 4.45; H18 -1.49 2.99 4.65; C19 -2.15 3.10 2.60; H20 -2.12 4.21 2.50; H21 -3.09 2.77 2.01; O22 -1.00 2.52 2.07; H23 -0.78 0.63 2.32; Rh(s) 0.59 0.42 0.05; Rh(s) -0.73 -1.95 0.20; Rh(s) -3.48 -1.89 0.12; Rh(s) -2.19 0.45 -0.02; Rh(s) -0.77 2.77 0.09"}}, "notes": ["Whatever has over nine atoms other than H is in a wider cell than the rest. Each energy is taken against its own cell's clean slab."], "notes_on_the_results": {"doubts": ["The minimum just before the top, with the reactants side by side, lies 0.42 eV below them apart, so the barrier from there is that much higher."]}, "run_times": ["a search for a fragment's poses with the learned potential PET-MAD (114 atoms): 926 s on 16 vCPUs (AMD EPYC).", "a search for a step's saddles with the learned potential PET-MAD (123 atoms): 1,296 s on 16 vCPUs (AMD EPYC).", "rev-vdW-DF2 search for a saddle and its ends in our DFT code, with the learned potential PET-MAD choosing the steps, 2 runs (123 atoms): 1,662 to 2,194 s each on 16 vCPUs (AMD EPYC, Intel Xeon).", "rev-vdW-DF2 relaxation of a slab in our DFT code (100 atoms): 59 s on 16 vCPUs (AMD EPYC).", "rev-vdW-DF2 single point on a slab in our DFT code, with a search for lower electronic states, 2 runs (100 atoms): 37 to 712 s each on 16 vCPUs (AMD EPYC).", "r²SCAN+rVV10 single point on a slab in our DFT code, with a search for lower electronic states, 2 runs (100 to 123 atoms): 352 to 1,009 s each on 16 vCPUs (AMD EPYC, Intel Xeon).", "optB88-vdW single point on a slab in our DFT code, with a search for lower electronic states, 2 runs (100 to 123 atoms): 75 to 266 s each on 16 vCPUs (AMD EPYC, Intel Xeon).", "RPBE single point on a slab in our DFT code, with a search for lower electronic states, 2 runs (100 to 123 atoms): 57 to 234 s each on 16 vCPUs (AMD EPYC, Intel Xeon).", "searches for saddles and their ends with a learned potential, and not DFT (123 atoms): 20 s on one shared H100.", "a run of our DFT code that needed more memory (123 atoms): 934 s on 16 vCPUs (AMD EPYC).", "rev-vdW-DF2 single point on a slab in our DFT code, with a search for lower electronic states (123 atoms): 1,085 s on 32 vCPUs (Intel Xeon).", "rev-vdW-DF2 force constants of an adsorbate by finite differences in our DFT code, 4 runs (123 atoms): 1,028 to 1,863 s each on 16 vCPUs (AMD EPYC, Intel Xeon)."]}